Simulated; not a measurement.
{"formula": "Li2TlNp3Se6", "space_group": "C2/m", "property": "electric field gradients and quadrupole couplings", "method": {"name": "r²SCAN+rVV10", "program": "dft", "known_error": "In our tests on 74 crystals, none a known magnet or with a U, 83 quadrupole couplings lay typically 10% from the measured ones, but small ones can be far off, and in four salts with nearly degenerate d orbitals Fe's Mössbauer splittings were mostly 1.6 to 3 times too large."}, "notes": ["The gradients are for atoms at rest. Vzz is the tensor's principal value of largest size. A coupling is the size of eQVzz/h, for the isotope's tabulated quadrupole moment Q (Stone, IAEA, INDC(NDS)-0833, 2021). A site's number counts its element's sites in the structure's order.", "Spin–orbit coupling is left out, which can move the gradients at and beside Tl and Np. In our tests it moved some heavy elements' by next to nothing, and Bi's in Bi₂Se₃ by over half.", "We haven't compared a gradient at Tl with measurement, so the known error doesn't cover it.", "The gradients are those of the magnetic state, whose order, uneven filling of the orbitals or slight distortion can give a site a gradient or an asymmetry that the structure's symmetry forbids. Where it makes a site's atoms differ, the largest is given. An NQR line leaves out the hyperfine field of that order, which would split it.", "The remaining notes are on the crystal's structure and ground state.", "A partly filled 5f shell has several states in r²SCAN, and a calculation can end in one that is up to 0.1 eV per atom above the lowest, with another gap and another ranking of the magnetic orders.", "The ground state's moments on neptunium are the spins alone, without the orbital moments that spin–orbit coupling brings. The real moments on neptunium, and their order, may be quite different, or they may vanish.", "r²SCAN puts the filled 5f levels of neptunium too high and the empty ones too low, so the real gap may be much wider than r²SCAN's.", "The ground state's band edges weren't searched for again with spin–orbit coupling, so its gap with that may be too wide. The ground state's two gaps alone don't show whether spin–orbit coupling has inverted the bands.", "With spin–orbit coupling a gap in r²SCAN+rVV10 is usually too narrow, unless the bands are inverted, so it needn't be nearer the real one than the gap without.", "r²SCAN+rVV10 can choose the wrong magnetic order, or give one to a crystal that really has none."], "caution": "Some of these results are doubtful; see the notes after them.", "values": {"sites": {"Li": {"Vzz_1e21_V_per_m2": 0.016, "asymmetry": 0.45, "Vzz_axis": "at 42° to its shortest bond (to Se)", "isotope": "7Li", "quadrupole_coupling_size_MHz": 0.015, "highest_NQR_line_MHz": 0.008}, "Tl": {"Vzz_1e21_V_per_m2": -2.18, "asymmetry": 0.03}, "Np1": {"Vzz_1e21_V_per_m2": null}, "Np2": {"Vzz_1e21_V_per_m2": null}, "Se1": {"Vzz_1e21_V_per_m2": 1.5, "asymmetry": 0.41}, "Se2": {"Vzz_1e21_V_per_m2": 1.61, "asymmetry": 0.87}, "Se3": {"Vzz_1e21_V_per_m2": 1.78, "asymmetry": 0.42}}}, "structure": {"cell": {"a": 18.665, "b": 4.225, "c": 8.453, "beta": 103.38}, "sites": [["Li", "4i", 0.3192, 0, 0.6478], ["Tl", "2a", 0, 0, 0], ["Np", "2c", 0, 0, 0.5], ["Np", "4i", 0.3326, 0, 0.1695], ["Se", "4i", 0.166, 0, 0.5805], ["Se", "4i", 0.1734, 0, 0.0815], ["Se", "4i", 0.4936, 0, 0.2679]], "relaxed_in": "r²SCAN+rVV10", "starting_structure": "a calculated one from the Alexandria database"}, "ground_state": {"method": "r²SCAN+rVV10", "program": "dft", "energy_above_hull_meV_per_atom": 55, "magnetic_order": "antiferromagnetic"}, "notes_on_the_results": {"notes": ["In 10²¹ V/m², Vzz comes out as +19.7 (asymmetry 0.76) at Np1 and −10.6 (asymmetry 0.72) at Np2. That isn't given as a value, since the f shell may be partly filled, and this calculation can't be relied on for which of its orbitals are filled.", "Where the asymmetry is near 1, Vzz's sign and axis say little."]}, "run_times": {"this_property": ["r²SCAN+rVV10 single point with electric field gradients (24 atoms, 81 k-points, spin-polarised): 17 min on 16 vCPUs (AMD EPYC)."]}}